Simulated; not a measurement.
{"property": "core-level binding energies and their shifts (XPS)", "surface": "Mo(110), with half a layer of O in threefold hollows (2×1)", "species": "HfCl4 (hafnium tetrachloride), after a reaction on the surface. It is split into Cl3Hf (bonded to the surface's Mo and O) and Cl (bonded to the surface's Mo). Within the adsorbate 1 Hf–Cl bond opened.", "structure_from": "r²SCAN+rVV10 in our DFT code relaxed it, after a search with a learned potential. That search was for the whole adsorbate and met this product on the way, so other products may lie lower, and the barrier to it wasn't calculated. In that functional it lies at -2.80 eV from the clean slab and the free adsorbate.", "series": ["Core levels of the products of the adsorption of compounds of Hf on Mo(110), with half a layer of O in threefold hollows (2×1), changing the ligands", "Core levels of the products of the adsorption of the compounds MCl4 on Mo(110), with half a layer of O in threefold hollows (2×1), changing the central atom M", "Core levels of the products of the adsorption of HfCl4 on metals with adsorbed O, changing the metal, with its usual cover of O", "Core levels of the products of the adsorption of HfCl4 on the metals, nitrides and oxides that meet in selective deposition, changing the surface"], "slab": "The slab was cut from the bulk crystal, with 4 atomic layers. The lowest 2 are held at the bulk's places. Here its cell has 64 Mo, 8 O, Hf and 4 Cl in all, on 1.12 nm², which makes 0.89 of the added species per nm². The pattern of O is borrowed from W(110).", "definition": "A binding energy is the energy that takes one electron out of that atom's core shell, with the other electrons relaxed and the nuclei held, as in the main line of an X-ray photoelectron spectrum (XPS). It counts from the Fermi level. For a shift from a gas, the clean face's work function is added. A shift is this line less the other, so that a positive one is a higher binding energy. Its initial-state part is the change in the depth of the shell's Kohn–Sham level without a hole, and its final-state part is the rest, which is negative where the hole is better screened. Satellites, multiplets and vibrations are left out.", "method": "Plane-wave PAW DFT in VASP 6.6.1, in r²SCAN, RPBE and PBEsol, all on that one structure, with a cutoff of 450 eV, real-space projectors, Gaussian smearing of 0.15 eV, a Γ-centred 3×3 mesh, and the Coulomb kernel cut off across the vacuum. The PAW files are Mo_sv, O, Hf_sv_GW and Cl_GW. Each energy is the difference of two self-consistent total energies, with and without the hole (ΔSCF). The hole is spherical and has no spin, and the rest of the core is frozen. The runs have no spin. The electron goes to the Fermi level. Our own classical correction, for a charge and its mirror image with the calculated dipole, takes out the repulsion of the hole's periodic images. Charges are Bader's, from critic2, and count the hole's own. They're only a rough guide to a shift, since a hole makes its atom's basin swell, and the border between two atoms of one element moves easily. So a species' gain of Bader electrons overstates what the hole draws from the slab, most of all where its atom is bonded to the surface. A bond here is a distance within about 0.4 Å of the sum of two covalent radii.", "scale": "The calculation gives only differences, so each functional is made to match one measured line of each element, which no shift depends on: Hf 4f7/2 at 14.2 eV from the Fermi level in hafnium (as given by the X-Ray Data Booklet); Cl 2p3/2 at 207.39 eV in HCl gas (as given by Beach, 1985); Mo 3d5/2 at 227.9 eV from the Fermi level in molybdenum (as given by the X-Ray Data Booklet); O 1s at 539.9 eV in H2O gas (as given by Ozaki et al., 2016).", "known_errors": "Our lab check was on faces of metals, clean and with atoms or small molecules. r²SCAN missed 19 measured shifts of the substrate's own top atoms by 0.07 eV on average, or 20% of their mean size (RPBE by 0.06 eV and PBEsol by 0.06 eV), and by 0.1 at most, and had the right sign in 15 of the 15 of 0.2 eV or more. It missed 34 binding energies by 0.20 eV on average, or 0.05% (RPBE by 0.26 eV and PBEsol by 0.27 eV), and by 0.7 at most. In a change of those from one species or surface to another it missed by 0.29 eV, or 23% of the changes' mean size. That met our own marks. It had no case like this one, with such a species on this sort of substrate, so these values' errors may be larger. A transition metal's own line in a compound is less sure: r²SCAN missed 6 measured shifts of Ti, Cr, Fe and Co between gases by 0.45 eV on average, or 18% (HSE06 by 0.30 eV). The scale of Hf is set in a metallic crystal, and carries over to other materials less well. On such scales r²SCAN's binding energies of gases were off from measurements by -0.1 to +0.1 eV for Sn, -1.2 to -0.3 eV for Ti, -1.1 to -0.3 eV for Cr, +0.3 to +0.4 eV for Fe and +0.2 to +0.9 eV for Co (at most 0.3%), and no other element was tested. A distance between such a line and another element's has that error too, and shifts between like compounds should be surer. On the molecules by which we chose the PAW files, r²SCAN's shifts differed on average from those of all-electron PySCF, whose whole core relaxes, by 0.04 eV for Hf (2%; 3 molecules; 0.25 eV in the final-state part alone), 0.09 eV for Cl (3%; 7 molecules; 0.03 eV in the final-state part alone), 0.17 eV for Mo (3%; 4 molecules; 0.04 eV in the final-state part alone) and 0.03 eV for O (2%; 8 molecules; 0.05 eV in the final-state part alone). In tests on Al, Cu or Ru, a line moved by 0.02 eV on average and 0.07 at most with the holes twice as far apart, at the same coverage (6 holes, in PBEsol); by 0.01 eV on average and 0.02 at most with a finer k-mesh (6 holes, in PBEsol); by 0.04 eV on average and 0.14 at most with a cutoff of 600 eV and exact projectors (6 holes, in r²SCAN). At the top of a tall species the holes' distance moved one by 0.11 eV. No thicker slab of a metal was tested. No shift of a surface species from a free molecule was checked against measurements, and such a one also has the error of the face's vacuum level. The lines are for this coverage, and include the field of the species in the other cells. In three PBEsol tests outside metals, a quarter of the coverage moved a line by 0.14 to 0.37 eV, or 14 to 27% of the species' change to the vacuum level. A line also depends on its structure: bonds 0.02 Å shorter moved one molecule's Hf 4f by 0.22 eV.", "substrate": {"about": "Its own lines are of a hole in a supercell of 64 atoms of the bulk crystal, at the slab's calculated lattice. The scales' crystals have lattices of their own, so even a pure metal's line can differ a little from the one that sets its scale.", "binding_energy_eV": {"Mo 3d5/2": {"r²SCAN": 227.9, "RPBE": 227.9, "PBEsol": 227.9}}, "clean_face's_work_function_eV": {"r²SCAN": 5.09, "RPBE": 4.9, "PBEsol": 5.16}, "work_function_with_the_species_in_r²SCAN_eV": 5.13}, "lines": [{"line": "Hf 4f7/2", "atom": "Hf1", "which_is": "Hf in Cl3Hf, bonded to 3 Cl, and to 2 O of the surface", "atoms_like_it_with_itself": 1, "bond_lengths_ang": {"Cl": [2.33, 2.46, 2.51], "surface O": [2.0, 2.03]}, "height_over_the_clean_face's_outermost_heavy_atom_ang": 1.4, "binding_energy_eV": {"r²SCAN": 16.48, "RPBE": 16.28, "PBEsol": 16.17}, "shifts": [{"from": "free HfCl4's Hf bonded to 4 Cl", "eV": {"r²SCAN": -2.7, "RPBE": -2.73, "PBEsol": -2.57}, "initial-state_part_in_r²SCAN_eV": -0.07, "final-state_part_in_r²SCAN_eV": -2.63}], "in_r²SCAN": {"bader_charge_without_and_with_the_hole_e": [2.35, 2.18], "species'_gain_of_bader_electrons_with_the_hole": 1.0, "correction_for_the_hole's_images_already_included_eV": 0.0}}, {"line": "Cl 2p3/2", "atom": "Cl2", "which_is": "Cl, bonded to 3 Mo of the surface", "atoms_like_it_with_itself": 1, "bond_lengths_ang": {"surface Mo": [2.48, 2.65, 2.66]}, "height_over_the_clean_face's_outermost_heavy_atom_ang": 0.9, "binding_energy_eV": {"r²SCAN": 198.85, "RPBE": 198.89, "PBEsol": 198.95}, "shifts": [{"from": "free HfCl4's Cl bonded to Hf", "eV": {"r²SCAN": -2.19, "RPBE": -2.23, "PBEsol": -2.03}, "initial-state_part_in_r²SCAN_eV": 0.67, "final-state_part_in_r²SCAN_eV": -2.86}], "in_r²SCAN": {"bader_charge_without_and_with_the_hole_e": [-0.57, -0.04], "species'_gain_of_bader_electrons_with_the_hole": 0.53, "correction_for_the_hole's_images_already_included_eV": -0.01}}, {"line": "Cl 2p3/2", "atom": "Cl3", "which_is": "Cl in Cl3Hf, bonded to Hf, and to 2 Mo of the surface", "atoms_like_it_with_itself": 1, "bond_lengths_ang": {"Hf": [2.51], "surface Mo": [2.69, 2.89]}, "height_over_the_clean_face's_outermost_heavy_atom_ang": 1.3, "binding_energy_eV": {"r²SCAN": 199.0, "RPBE": 199.01, "PBEsol": 199.04}, "shifts": [{"from": "free HfCl4's Cl bonded to Hf", "eV": {"r²SCAN": -2.04, "RPBE": -2.12, "PBEsol": -1.95}, "initial-state_part_in_r²SCAN_eV": 0.57, "final-state_part_in_r²SCAN_eV": -2.61}], "in_r²SCAN": {"bader_charge_without_and_with_the_hole_e": [-0.62, -0.04], "species'_gain_of_bader_electrons_with_the_hole": 0.54, "correction_for_the_hole's_images_already_included_eV": -0.01}}, {"line": "Cl 2p3/2", "atom": "Cl4", "which_is": "Cl in Cl3Hf, bonded to Hf, and to Mo of the surface", "atoms_like_it_with_itself": 1, "bond_lengths_ang": {"Hf": [2.46], "surface Mo": [2.64]}, "height_over_the_clean_face's_outermost_heavy_atom_ang": 1.4, "binding_energy_eV": {"r²SCAN": 199.05, "RPBE": 199.06, "PBEsol": 199.08}, "shifts": [{"from": "free HfCl4's Cl bonded to Hf", "eV": {"r²SCAN": -1.99, "RPBE": -2.06, "PBEsol": -1.9}, "initial-state_part_in_r²SCAN_eV": 0.52, "final-state_part_in_r²SCAN_eV": -2.51}], "in_r²SCAN": {"bader_charge_without_and_with_the_hole_e": [-0.62, -0.03], "species'_gain_of_bader_electrons_with_the_hole": 0.53, "correction_for_the_hole's_images_already_included_eV": -0.02}}, {"line": "Cl 2p3/2", "atom": "Cl5", "which_is": "Cl in Cl3Hf, bonded to Hf", "atoms_like_it_with_itself": 1, "bond_lengths_ang": {"Hf": [2.33]}, "height_over_the_clean_face's_outermost_heavy_atom_ang": 3.6, "binding_energy_eV": {"r²SCAN": 199.14, "RPBE": 199.17, "PBEsol": 199.15}, "shifts": [{"from": "free HfCl4's Cl bonded to Hf", "eV": {"r²SCAN": -1.89, "RPBE": -1.95, "PBEsol": -1.84}, "initial-state_part_in_r²SCAN_eV": -0.13, "final-state_part_in_r²SCAN_eV": -1.76}], "in_r²SCAN": {"bader_charge_without_and_with_the_hole_e": [-0.6, 0.04], "species'_gain_of_bader_electrons_with_the_hole": 0.67, "correction_for_the_hole's_images_already_included_eV": -0.18}}, {"line": "Mo 3d5/2", "atom": "Mo6", "which_is": "surface Mo bonded to O and 10 Mo, and to Cl of the species", "atoms_like_it_with_itself": 4, "bond_lengths_ang": {"O": [2.35], "Mo": "2.56 to 3.27", "species Cl": [2.64]}, "height_over_the_clean_face's_outermost_heavy_atom_ang": -1.1, "binding_energy_eV": {"r²SCAN": 227.99, "RPBE": 227.95, "PBEsol": 227.96}, "shifts": [{"from": "the substrate's own line", "eV": {"r²SCAN": 0.09, "RPBE": 0.06, "PBEsol": 0.07}, "initial-state_part_in_r²SCAN_eV": 0.27, "final-state_part_in_r²SCAN_eV": -0.18}], "in_r²SCAN": {"bader_charge_without_and_with_the_hole_e": [0.32, -0.12], "range_of_the_like_atoms'_initial-state_shifts_from_this_one_eV": [-0.19, 0.15], "correction_for_the_hole's_images_already_included_eV": 0.0}}, {"line": "O 1s", "atom": "O7", "which_is": "surface O bonded to 3 Mo, and to Hf of the species", "atoms_like_it_with_itself": 2, "bond_lengths_ang": {"Mo": [2.06, 2.16, 2.35], "species Hf": [2.0]}, "height_over_the_clean_face's_outermost_heavy_atom_ang": 0.2, "binding_energy_eV": {"r²SCAN": 530.92, "RPBE": 530.94, "PBEsol": 531.18}, "in_r²SCAN": {"bader_charge_without_and_with_the_hole_e": [-1.21, -0.8], "range_of_the_like_atoms'_initial-state_shifts_from_this_one_eV": [0.0, 0.16], "correction_for_the_hole's_images_already_included_eV": 0.0}}, {"line": "Mo 3d5/2", "atom": "Mo8", "which_is": "surface Mo bonded to 2 O and 10 Mo, and to Cl of the species", "atoms_like_it_with_itself": 2, "bond_lengths_ang": {"O": [1.99, 2.08], "Mo": "2.56 to 3.19", "species Cl": [2.89]}, "height_over_the_clean_face's_outermost_heavy_atom_ang": -1.2, "binding_energy_eV": {"r²SCAN": 228.31, "RPBE": 228.26, "PBEsol": 228.26}, "shifts": [{"from": "the substrate's own line", "eV": {"r²SCAN": 0.41, "RPBE": 0.36, "PBEsol": 0.36}, "initial-state_part_in_r²SCAN_eV": 0.46, "final-state_part_in_r²SCAN_eV": -0.05}], "in_r²SCAN": {"bader_charge_without_and_with_the_hole_e": [0.69, 0.23], "range_of_the_like_atoms'_initial-state_shifts_from_this_one_eV": [0.0, 0.08], "correction_for_the_hole's_images_already_included_eV": 0.0}}], "agreement_of_the_functionals": {"shifts_whose_sign_they_agree_on": 6, "shifts_whose_sign_they_disagree_on": 0, "other_shifts_within_0.1_eV_of_zero_in_one_or_more": 1, "their_mean_span": "0.13 eV, or 8% of the shifts' mean size"}, "clean_face's_top_atoms'_binding_energies_in_r²SCAN_eV": ["O bonded to 3 Mo, 0.0 Å deep: 530.12", "Mo bonded to 2 O and 10 Mo, 1.1 Å deep: 228.29", "Mo bonded to O and 10 Mo, 1.2 Å deep: 228.05", "Mo bonded to 14 Mo, 3.4 Å deep: 228.01"], "structure": {"about": "In Å, with z along the outward normal. The atoms with lines are numbered, and the rest of the species and the slab's nearest atoms follow.", "cell_ang": [[10.891, 0.0, 0.0], [-3.63, 10.268, 0.0], [0.0, 0.0, 22.0]], "atoms": ["Hf1 0.00 0.00 0.00", "Cl2 3.08 1.58 -0.56", "Cl3 -2.32 0.96 -0.15", "Cl4 -1.09 -2.21 0.03", "Cl5 0.74 0.48 2.15", "Mo6 -0.42 -1.89 -2.51", "O7 1.29 -0.96 -1.19", "Mo8 -3.84 0.60 -2.58", "O -5.16 1.56 -1.44", "O 0.25 1.55 -1.29", "Mo 2.50 -1.95 -2.53", "O -4.38 -1.06 -1.45", "Mo 1.62 0.66 -2.58", "Mo 4.24 0.67 -2.55", "Mo -1.28 0.72 -2.62", "Mo -2.98 -2.00 -2.57", "Mo 3.25 3.31 -2.56", "Mo -4.78 -0.64 -4.76", "Mo 0.56 -4.42 -2.60", "O 1.97 -3.58 -1.42", "Mo -1.15 -3.18 -4.80", "Mo -4.76 3.18 -2.58", "Mo -2.97 1.94 -4.83", "Mo 0.66 -0.62 -4.74", "Mo -2.05 -0.64 -4.81", "Mo -2.04 -4.55 -2.57", "Mo -5.83 -1.83 -2.61", "Mo -5.69 1.94 -4.75", "O -3.52 -3.63 -1.45", "O -2.50 -6.13 -1.42", "Mo -2.17 3.31 -2.63", "Mo 1.56 -3.18 -4.74"]}, "run_times": ["the ground state of a slab in VASP, in PBEsol and then RPBE and then r²SCAN (77 atoms): 3,203 s on 16 vCPUs (AMD EPYC).", "a core hole of a slab in VASP, in PBEsol and then RPBE and then r²SCAN, 8 runs (77 atoms): 2,583 to 7,091 s each on 16 vCPUs (AMD EPYC, Intel Xeon)."]}